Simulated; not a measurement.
{"formula": "Ni3Se4", "space_group": "R-3m", "property": "band gap", "method": {"name": "HSE06, without phonons or spin–orbit coupling", "program": "dft", "known_error": "In our tests HSE06 closed several narrow gaps, of up to 0.3 eV, and an optical one of 0.75 eV. A zero can also be false where the real crystal has a lower symmetry."}, "notes": ["The calculation keeps the crystal's symmetry, so it could miss a gap that needs orbitals or charges to order, or atoms to pair."], "caution": "The crystal's structure or ground state is in some doubt; see the notes after the results.", "structure": {"cell": {"a": 3.538, "c": 33.257}, "sites": [["Ni", "3a", 0, 0, 0], ["Ni", "6c", 0, 0, 0.1468], ["Se", "6c", 0, 0, 0.2967], ["Se", "6c", 0, 0, 0.449]], "relaxed_in": "r²SCAN+rVV10", "starting_structure": "a guess, made by putting other elements into a known structure and scaling its cell"}, "values": {"band_gap_eV": 0.0}, "measured": ["Measured on Ni3Se4 (C2/m): band gap 0 eV (metallic, no gap)."], "ground_state": {"method": "r²SCAN+rVV10", "program": "dft", "energy_above_hull_meV_per_atom": 100, "band_gap_eV": 0.0, "magnetic_order": "none"}, "notes_on_the_results": {"notes": ["The remaining notes are on the crystal's structure and ground state.", "The crystal lies 100 meV per atom above another structure of this formula, one from the Materials Project in space group Fd-3m.", "Another structure of this formula, a measured one (COD 9009244) in space group C2/m, lies 67 meV per atom below the crystal."]}, "run_times": {"this_property": ["HSE06 single point with band energies (7 atoms, 128 k-points, bands at 8 k-points): 29 s on 16 vCPUs (Intel Xeon).", "HSE06 single point (7 atoms, 128 k-points): 15 s on 16 vCPUs (Intel Xeon).", "Together these used 12 vCPU-minutes."]}}